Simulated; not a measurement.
{"molecule": "GeS2", "what": "The cross section and rate for the ionisation of germanium disulfide by electrons, with its polarisability, in the gas", "formula": "GeS2", "about": "Each species is calculated as one molecule in vacuum, in its lowest form found. Molecules are chosen to fill series, and some have never been made.", "series": ["The ions of MS2, in the gas"], "method": {"structure": "The lowest form found of the neutral, a singlet, from starts that the learned potential OrbMol-v2 proposed. It was relaxed in ωB97X-D3(BJ), in PySCF.", "cross_section": "The binary-encounter-Bethe (BEB) model of Kim and Rudd (Phys. Rev. A 50, 3954), a formula with no fitted constant, on the binding and kinetic energies of Hartree–Fock orbitals from PySCF 2.15.1. Those are in def2-TZVP. The level with the largest share (95%) of the orbital that ωB97X-D3(BJ)'s ion lacks is moved to ωB97M-V's vertical ionisation energy, as is any that lies above that, and the others keep Hartree–Fock's energies, which are often too deep. The rates depend strongly on those levels, so they're rougher than the peak. It's the total over all the ions that a collision gives, but leaves out excitation followed by autoionisation. Orbitals of like energies are listed together. Atoms beyond Ne have that basis uncontracted, and SBKJC core potentials, after Huo and Kim (Chem. Phys. Lett. 319, 576). Ionisation from those cores is left out.", "on_G₀W₀'s_levels": "The same sum, on ωB97X-D3(BJ)'s orbitals in that basis, with their binding energies from PySCF's G₀W₀ (density-fitted, by analytic continuation), and with no level moved. Each estimates a band of the photoelectron spectrum, without spin–orbit coupling, though beyond about 20 eV a real band often breaks up into satellites. Levels that DFT puts deeper than 40 eV only keep DFT's energies, and are marked so. A level's make-up is Löwdin's, in the free atoms' orbitals.", "dipole_and_polarisability": "ωB97M-V without its VV10 term, in PySCF, with all electrons in x2c-TZVPPall and diffuse functions. The polarisability is the electronic part alone, from the dipole in small static fields."}, "checks_against_measurements": ["On 13 measured peak cross sections of main-group molecules (etchants, CO2 and halides of Si, Ga, Ge and Sn), BEB on Hartree–Fock's levels is off by a mean of 1.54 Å² (20.6%), and it misses the limits that were set beforehand (20% in values, 50% in their differences, and 85% of those with the right sign). Its mean signed error is -9.8%, and its largest is 3.71 Å². Its differences between related molecules are 38% off, and 10 of the 11 that are clearly not zero have the right sign. On those 13, BEB on G₀W₀'s levels is off by 22.7%, and misses the limits too. On 7 more (alcohols, oxides of nitrogen and C2H2), which are too few to judge, the two are off by 12.5% and 20.6%, or 16.1% and 19.5% with a rough value for SiMe4.", "The rates, and the cross sections away from the peak, aren't checked.", "On 240 measured photoelectron bands up to 20 eV, of 50 small closed-shell molecules with no metal (matched in order), G₀W₀ is off by a mean of 0.24 eV (1.6%) and at most 1.0 eV, which passes the limit of 3% that was set beforehand. On 58 measured first bands of closed shells, many with heavy atoms, G₀W₀ is off by a mean of 0.15 eV (1.3%) and at most 0.5 eV, which passes the limit of 3% that was set beforehand. Radicals' aren't checked.", "On 16 measured polarisabilities (of hydrides, halides, three metallocenes and OsO4), ωB97M-V is off by a mean of 0.31 Å³ (3.6%), which passes the limit of 6% that was set beforehand, as do its trends. It had no case like this one, so this counts as unchecked."], "doubts": ["Some of these results are doubtful; see the notes after them."], "vertical_ionisation_energy_eV": {"ωB97M-V": 10.07, "PBE0-D3(BJ)": 9.91, "r²SCAN-D4": 9.86, "B2GP-PLYP-D3(BJ)": 10.03, "CCSD(T)": 10.02}, "Hartree–Fock_orbitals_[binding_eV,kinetic_eV,electrons]": [[10.4, 17.7, 4, "moved to the ionisation energy"], [11.9, 15.0, 4], [13.0, 19.1, 2], [16.8, 14.8, 2], [25.6, 11.9, 2], [26.9, 10.0, 2]], "BEB_cross_section_Å²": {"12 eV": 0.709, "15 eV": 2.62, "20 eV": 5.33, "30 eV": 8.43, "50 eV": 10.3, "70 eV": 10.3, "100 eV": 9.51, "200 eV": 6.97, "500 eV": 3.84, "1000 eV": 2.27}, "its_peak": {"eV": 58, "Å²": 10.4}, "BEB_rate_coefficient_for_Maxwellian_electrons_m³_per_s": {"kT = 2 eV": {"value": 4.1e-16, "with_the_methods'_highest_and_lowest_ionisation_energies": [4.1e-16, 4.5e-16]}, "kT = 3 eV": {"value": 3.2e-15, "with_the_methods'_highest_and_lowest_ionisation_energies": [3.2e-15, 3.4e-15]}, "kT = 5 eV": {"value": 1.9e-14, "with_the_methods'_highest_and_lowest_ionisation_energies": [1.9e-14, 2e-14]}, "kT = 10 eV": {"value": 8.8e-14, "with_the_methods'_highest_and_lowest_ionisation_energies": [8.8e-14, 9e-14]}}, "on_G₀W₀'s_levels": {"G₀W₀_levels_[binding_eV,kinetic_eV,electrons,make-up]": [[10.1, 18.1, 4, "98% S 3p"], [11.5, 15.1, 4, "67% S 3p, 31% Ge 4p"], [12.6, 19.3, 2, "77% S 3p"], [15.8, 14.8, 2, "42% S 3p, 31% S 3s"], [21.8, 12.1, 2, "69% S 3s, 29% Ge 4p"], [23.0, 10.0, 2, "64% S 3s, 30% Ge 4s"]], "BEB_cross_section_Å²": {"12 eV": 0.811, "15 eV": 2.84, "20 eV": 5.7, "30 eV": 9.08, "50 eV": 11.1, "70 eV": 11.0, "100 eV": 10.1, "200 eV": 7.36, "500 eV": 4.04, "1000 eV": 2.38}, "its_peak": {"eV": 57, "Å²": 11.1}, "BEB_rate_coefficient_for_Maxwellian_electrons_m³_per_s": {"kT = 2 eV": 4.4e-16, "kT = 3 eV": 3.4e-15, "kT = 5 eV": 2.1e-14, "kT = 10 eV": 9.4e-14}, "agreement": "Its first level, at 10.11 eV, is within 1% of ωB97M-V's vertical ionisation energy without its spin–orbit shift. Its peak is 7% above that on Hartree–Fock's levels, and its rate at kT = 3 eV is 8% above theirs."}, "in_ωB97M-V": {"dipole_moment_D": 0.0, "mean_polarisability_Å³": 11.0}, "atoms_in_ωB97X-D3(BJ)_Å": "Ge 0.000 0.000 0.000; S 1.855 -0.170 0.681; S -1.855 0.169 -0.681", "notes_on_the_results": {"doubts": ["In the reference determinant of B2GP-PLYP-D3(BJ), GeS2⁺ at the neutral's structure is a mixture of spins (⟨S²⟩ is 0.90, against 0.75 for a pure doublet), which makes B2GP-PLYP-D3(BJ) less sure."]}, "run_times": ["ωB97X-D3(BJ) relaxations of a neutral species, with its vibrations, and its single points in four functionals and with spin–orbit coupling, and its ions at that structure, its Hartree–Fock orbitals and its dipole in small fields, in PySCF (3 atoms): 156 s on 4 vCPUs (Intel Xeon).", "ωB97X-D3(BJ) single points of a neutral and its cation, with the neutral's Hartree–Fock orbitals and G0W0 levels, in PySCF (3 atoms): 37 s on 4 vCPUs (Intel Xeon)."]}